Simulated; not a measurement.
{"material": "amorphous Ta₅₂Al₄₈ oxide", "nominal_atomic_percent": {"Al": 15.89, "O": 66.89, "Ta": 17.22}, "how_its_cells_were_made": "The learned potential PET-MAD-S 1.6 cooled 6 melts of about 103 atoms (starting temperature 3900 to 4500 K) at 87 to 99 K/ps, with its pressure corrected to DFT's, to 45% of their starting temperature, and then to 300 K in a few ps. VASP, in r²SCAN+rVV10 without spin, then relaxed each glass's atoms and volume at 0 K. Springs kept the hot anions from pairing. So fast a quench leaves more disorder than a real glass has, and the composition may really crystallise or unmix.", "cells": 6, "density": {"method": "The volume that VASP's r²SCAN+rVV10 gave after the learned potential's quench.", "known_error": "It was 4% from the measured density (root mean square) in 45 oxide glasses and dense films.", "g_per_cm3": 6.09}, "thermal_conductivity": {"method": "Calculated by the harmonic theory of Allen and Feldman, in r²SCAN+rVV10 without spin, by our plane-wave PAW DFT code. That relaxed each cell's atoms again at its volume, to 0.003 eV/Å, and found its force constants by perturbation theory, at 500 eV and Γ. They were interpolated to 4×4×4 wavevectors, with the long-ranged forces of the Born charges. A mode's diffusivity sums its couplings to the others by the heat flux, and we gave that sum's delta function a Gaussian's standard deviation of 1.2 to 1.3 meV, which is four spacings of the lower half of the modes. The modes have Bose–Einstein statistics, and the structure is frozen at every temperature. Anharmonicity, the long free paths of sound waves, any electrons' heat and a film's interfaces are left out.", "known_error": "It usually reads low, and it failed its check on films. For about 55 bulk oxide glasses at room temperature, it gave a median 0.8 of the measured value, and 0.65 to 1.1 for eight in ten. About a quarter of those were measured as diffusivities, which we multiplied by our own heat capacities. For 19 oxide and nitride films the median was 0.8 too, but that range was 0.5 to 1.6, and it predicted the changes between one laboratory's films no better than assuming none. In–Zn and In–Ga–Zn oxides read 0.45 to 0.75, and no oxide of Hf or Zr could be checked. Other temperatures are nearly unchecked, and the cold values can be much lower still, as Si₃N₄'s was at 100 K.", "numerical_tests": "In tests on three to fourteen oxide cells each, other k-points, a higher cutoff or HSE06 moved the value at 300 K by under 2%. Twice the atoms moved Al₂O₃'s by 2%, and SiO₂'s by −1 ± 8%. VASP's force constants, with our own sum, agreed within 3% in two cells.", "at_300_k_w_per_m_k": 0.763, "its_standard_error_over_the_cells": 0.02, "by_cell_at_300_k_w_per_m_k": {"1": 0.743, "2": 0.806, "3": 0.681, "4": 0.744, "5": 0.79, "6": 0.816}, "thermal_diffusivity_at_300_k_mm2_per_s": 0.332, "by_temperature_w_per_m_k": {"100 K": 0.344, "150 K": 0.496, "200 K": 0.611, "250 K": 0.698, "300 K": 0.763, "400 K": 0.85, "500 K": 0.901, "600 K": 0.933}}, "minimum_thermal_conductivity": {"method": "Cahill and Pohl's formula, for comparison, with the speeds of sound from Voigt's averages of VASP's r²SCAN+rVV10 elastic constants. For those a learned potential proposed how the ions follow a strain.", "known_error": "For about 75 oxides and nitrides, the value at 300 K was a median 1.0 times the measured one, and 0.7 to 1.6 for eight in ten. Such cells' Young's moduli average about a fifth under the measured ones, so the speeds are probably a tenth low.", "longitudinal_and_transverse_speeds_km_per_s": [5.0, 2.78], "at_300_k_w_per_m_k": 0.97, "at_high_temperature_w_per_m_k": 1.1}, "thermodynamics": {"method": "Our harmonic sums over the same r²SCAN+rVV10 modes of our DFT code, at constant volume.", "known_error": "They weren't checked against measurements. They leave out anharmonicity, expansion, the glass transition and the configurational entropy.", "heat_capacity_j_per_g_k": {"100 K": 0.142, "150 K": 0.22, "200 K": 0.286, "250 K": 0.337, "300 K": 0.377, "400 K": 0.431, "500 K": 0.464, "600 K": 0.484}, "vibrational_entropy_at_300_k_j_per_k_and_mole_of_atoms": 17.3, "zero_point_energy_mev_per_atom": 80.1}, "vibrations": {"method": "Our sums over the same harmonic r²SCAN+rVV10 modes and Allen–Feldman diffusivities of our DFT code, with the cells pooled. A participation ratio is 1 where all atoms share a mode's energy equally.", "known_error": "They weren't checked against measurements. In four cells of various glasses, VASP's wavenumbers agreed within about 5 cm⁻¹ (root mean square). So small a cell describes the lowest band poorly, and overstates a localised mode's participation ratio.", "columns": ["per cent of the modes", "their mean diffusivity in mm²/s", "per cent of the conductivity at 300 K", "their mean participation ratio at Γ", "per cent of the infrared intensity at Γ, by the Born charges of every cell"], "by_wavenumber_per_cm": {"0 to 100": [7.7, 0.528, 17.4, 0.19, 0.5], "100 to 200": [14.3, 0.356, 21.0, 0.31, 3.0], "200 to 300": [15.2, 0.359, 20.9, 0.42, 8.7], "300 to 400": [14.2, 0.325, 16.0, 0.39, 11.3], "400 to 500": [11.8, 0.253, 8.9, 0.33, 12.2], "500 to 600": [10.7, 0.226, 6.0, 0.27, 17.0], "600 to 700": [8.7, 0.225, 4.0, 0.24, 18.2], "700 to 800": [6.6, 0.269, 2.9, 0.22, 15.8], "800 to 900": [5.4, 0.279, 1.9, 0.19, 7.1], "900 to 1000": [4.1, 0.224, 0.9, 0.13, 4.4], "1000 to 1100": [1.5, 0.116, 0.1, 0.06, 1.8]}}, "dielectric_response": {"method": "Perturbation theory in r²SCAN+rVV10 by our DFT code, on a shifted 2×2×2 mesh, with the ions' part from the harmonic modes at Γ. One soft mode can dominate that part in a cell, so these are medians over every cell.", "known_error": "These weren't themselves checked against measurements. In 356 oxide cells both constants were a median 2% above those of a method in VASP, whose static constant erred by about 25% against measured oxides. That one was 1.6 to 1.8 times too high for five of nine films with much La or Zr, and only 0.4 to 0.6 of the four highest measured constants, those of Nb₂O₅, SrTa₂O₆, LaLuO₃ and a bismuth borate.", "electronic_dielectric_constant": 3.66, "static_dielectric_constant": 13.0, "mean_born_charges_e": {"Al": 3.11, "O": -2.17, "Ta": 5.5}}, "run_times": ["r²SCAN+rVV10 relaxation, perturbation theory with a field and Allen–Feldman sums in our DFT code, 6 runs (102 to 103 atoms): 471 to 553 s each on 16 vCPUs (AMD EPYC)."]}